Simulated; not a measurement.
{"formula": "Rb3PbNp2O9", "space_group": "P-3m1", "property": "orbital make-up of the electronic states", "method": {"name": "r²SCAN+U (U = 1 eV on Np), with Löwdin's projections of the states", "program": "dft", "known_error": "We haven't tested it with a U on an f shell, and without a U another choice of orbitals often changes a share by 10 to 60% of itself, and typically moves a centre by 0.1 eV, or by 0.3 for an early metal's d and 0.7 for a metal's p."}, "notes": ["The DFT code projects the states on free atoms' orbitals, made orthogonal by Löwdin's method, and our own script averages over energy, so counts and shares are approximate.", "A shell's centre is the mean energy of the middle 80% of its filled states, over all its element's atoms, and its marks are the means around their 10% and 90% points. Its count includes its share of the bonds, so a formally empty shell has one too.", "What a shell has below the lowest energy that is counted, as in the 2s bands of N, O and F, is left out, so its count can be short.", "Energies are from the valence-band top, and states are counted down to −12 eV, or −17 for Rb 4p and Pb 6s. A shell may have gaps between its marks, so its centre is a mean and needn't be a level. Weight in a distant band can pull a mark far out, and the centre too.", "The U lowers the filled states of the shell that it acts on and raises the empty ones, so these figures depend on its size.", "In reality the 5f states of Np are much changed by spin–orbit coupling and by correlation, which are left out, so their figures are only a rough guide.", "The shares of the highest filled and the lowest empty state are means over any states that are degenerate with them. Those within 0.3 eV can differ, since a flatter band nearby can outweigh that state.", "The rest of the states lies in shells that aren't named, such as most elements' outer s, or in no orbital, as between the atoms. Most metals' empty p shells aren't projected on, so their neighbours' counts and shares take in part of that weight.", "The d shell of Np is wide enough to take in part of the neighbours' states, so its weight in the filled states can be too high.", "These states are calculated without spin–orbit coupling, which would split Pb 6p and Rb 4p.", "The remaining notes are on the crystal's structure and ground state.", "The ground state's moments on neptunium are the spins alone, without the orbital moments that spin–orbit coupling brings. The real moments on neptunium, and their order, may be quite different, or they may vanish.", "r²SCAN+U can choose the wrong magnetic order, or give one to a crystal that really has none."], "caution": "The crystal's structure or ground state is in some doubt; see the notes after the results.", "values": {"filled_shells": {"Rb 4p": {"electrons_per_atom": 5.9, "centre_eV": -9.57, "lower_mark_eV": -9.7, "upper_mark_eV": -9.2}, "Pb 6s": {"electrons_per_atom": 1.4, "centre_eV": -6.58, "lower_mark_eV": -9.8, "upper_mark_eV": -0.5}, "Pb 6p": {"electrons_per_atom": 0.9, "centre_eV": -4.0, "lower_mark_eV": -5.9, "upper_mark_eV": -2.2}, "Np 6d": {"electrons_per_atom": 1.7, "centre_eV": -3.75, "lower_mark_eV": -6.3, "upper_mark_eV": -2.9}, "Np 5f": {"electrons_per_atom": 3.6, "centre_eV": -2.23, "lower_mark_eV": -3.6, "upper_mark_eV": -1.0}, "O 2p": {"electrons_per_atom": 4.7, "centre_eV": -2.69, "lower_mark_eV": -4.4, "upper_mark_eV": -1.3}}, "shares_within_0.3_eV_of_the_valence_band_top_percent": {"Np 5f": 40, "O 2p": 29, "Pb 6s": 20, "Np 6d": 2, "the rest": 9}, "shares_within_0.3_eV_of_the_conduction_band_bottom_percent": {"O 2p": 33, "Np 5f": 31, "Pb 6s": 25, "Np 6d": 3, "the rest": 9}, "shares_of_the_highest_filled_state_percent": {"Np 5f": 46, "O 2p": 26, "Pb 6s": 18, "Np 6d": 1, "the rest": 9}, "shares_of_the_lowest_empty_state_percent": {"O 2p": 34, "Np 5f": 27, "Pb 6s": 26, "Np 6d": 4, "the rest": 9}}, "structure": {"cell": {"a": 6.098, "c": 7.494}, "sites": [["Rb", "1a", 0, 0, 0], ["Rb", "2d", "1/3", "2/3", 0.34], ["Pb", "1b", 0, 0, 0.5], ["Np", "2d", "1/3", "2/3", 0.836], ["O", "3e", 0.5, 0, 0], ["O", "6i", 0.1767, 0.8233, 0.6815]], "relaxed_in": "r²SCAN+U (U = 1 eV on Np)", "starting_structure": "a calculated one from the Alexandria database"}, "ground_state": {"method": "r²SCAN+U", "program": "dft", "energy_above_hull_meV_per_atom": 43, "magnetic_order": "antiferromagnetic"}, "notes_on_the_results": {"notes": ["The highest energy at which Rb 4p holds most of the states is −9.39 eV, and the next band begins 1.70 eV above that.", "The remaining notes are on the crystal's structure and ground state.", "The electrons with a U may settle in several states, and this is the lowest that a search found in this cell."]}, "run_times": {"this_property": ["r²SCAN+U single point with density of states (30 atoms, 108 k-points, 484-point k-mesh for the density of states, spin-polarised): 1.8 min on 16 vCPUs (Intel Xeon)."]}}